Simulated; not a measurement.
{"material": "amorphous SiO₂/largely crystalline HfO₂ with an oxide layer of 75% B and 25% Ba", "family": "dipole layers between amorphous silica and largely crystalline hafnia", "design": {"dopant": "B", "codopant": "Ba", "share": 25}, "added_cations_1e14_per_cm2": {"B": 5.44, "Ba": 1.81}, "method": "Learned potentials made this structure. NEP89 quenched the two films, and PET-MAD relaxed them, and then, with every mass set to 25 u, melted the middle of the stack at 5000 K, held it at 3200 K for 4.5 ps, cooled it to 1400 K in 9 ps and then to 100 K, and relaxed it. r²SCAN at 500 eV (PAW, Γ point, dipole correction) then relaxed it for up to 12 steps, towards 0.12 eV/Å. Atoms tagged 0 stayed where the potentials put them, and those tagged 2 moved as one body. The undoped stacks' and crystalline oxides' values were calculated beforehand in the DFT code, with the same PAW files. A threshold shift is the vacuum step of a blank, which is the same stack with a layer of HfO₂, less this stack's.", "check_against_measurements": "This method missed its check: for six elements, differences between mean shifts were 0.32 V off, where 0.25 was allowed and predicting no change gives 0.44. That supports a large change's direction, and not its size. The other quantities are unchecked. No measured shift was compared for B. No measured shift was compared for Ba.", "limits": "There is no silicon channel, gate metal or fixed charge, and the layer was put at the interface by hand. The potentials have no explicit long-range electrostatics. PET-MAD's energies favour large dipoles more than r²SCAN's do, so it probably exaggerates differences between layers. The slab's free faces can set its gap. The melt's height is fixed by an assumed volume for each oxide, which the added thickness mostly repeats.", "note": "This is one small glass. Its step scatters from glass to glass by 0.6 to 1.2 V, depending on the layer, so only the mean of many is a prediction. A state's shares are as the DFT code divides it among the atoms, and another division would give other shares.", "zero_of_the_shifts": "The blank only adds HfO₂ to HfO₂, which should shift nothing, yet its vacuum step lies 0.26 ± 0.05 V from that of the stack with no layer, for an unknown cause. So the zero of these shifts is unsure by about that much, and those from the blank were mostly more negative than the measured ones.", "threshold_shift_of_all_cells_V": {"mean": -0.662, "standard_error": 0.083, "cells": 128, "mean_from_the_stack_with_no_layer": -0.397}, "r2SCAN": {"vacuum_step_hafnia_less_silica_eV": 0.043, "slab_gap_eV": 3.842, "highest_filled_state_shares": {"O": 0.95, "Si": 0.0, "Hf": 0.03, "Ba": 0.0, "B": 0.02}, "lowest_empty_state_shares": {"O": 0.72, "Si": 0.27, "Hf": 0.0, "Ba": 0.0, "B": 0.0}, "threshold_shift_V": -1.412, "largest_force_left_eV_per_angstrom": 0.048, "dopants": {"B": {"effective_coordination_number": 2.94, "oxygen_bond_angstrom": 1.371, "share_of_its_oxygens_on_Si": 0.28, "share_of_its_oxygens_on_Hf": 0.67}, "Ba": {"effective_coordination_number": 4.44, "oxygen_bond_angstrom": 2.644, "share_of_its_oxygens_on_Si": 0.4, "share_of_its_oxygens_on_Hf": 0.5}}, "Si_O_Si_bridges": 43, "oxygens_on_one_Si": 9, "O_O_bonds": 0}, "structure_from_the_learned_potentials": {"cell_angstrom": [10.5, 10.5, 29.0], "elements": "O O Si O O O O Si Si O O Si O O O Si O O Si Si Si O O Si O O O Si O O Si Si O O O O O Si Si O O O Si Si O O Si O O Si O O O O O O O O O Si O Si Si O O O O Si Si O O Si Hf O O O Hf Hf O O O Hf O Hf O Hf Hf O O Hf Hf O O O O Hf O O O O Hf Hf O Hf Hf O O O O O O O O O Hf Hf Hf Hf O O O O O Hf O O Hf O O O O Hf O O O Hf Hf O O O Hf O O O O O Ba O B O Ba B O B O O B B O O B O O", "tags": "1000101110101100011011011111001100111011010100010001010111100101000010001122121211112122222221222112121221121122111212221221111111121222112212211111111111111111111", "positions_angstrom": [[9.832, 5.993, 9.8], [0.514, 7.755, 8.107], [7.578, 5.099, 6.146], [5.448, 2.96, 7.5], [9.811, 1.002, 11.364], [6.96, 9.418, 5.929], [8.336, 3.628, 17.966], [9.214, 4.61, 10.401], [2.569, 0.581, 9.481], [1.35, 4.02, 5.562], [1.201, 9.384, 13.085], [0.034, 3.964, 6.546], [1.273, 1.487, 9.597], [3.906, 9.396, 12.805], [3.249, 5.728, 5.792], [6.077, 6.374, 8.4], [7.47, 6.648, 5.572], [9.938, 7.421, 12.902], [10.197, 1.638, 9.948], [3.808, 7.034, 6.556], [6.307, 3.637, 10.383], [7.712, 4.333, 9.941], [5.039, 7.69, 5.727], [4.44, 1.867, 14.707], [1.321, 5.73, 12.038], [3.17, 2.485, 15.512], [6.701, 2.09, 10.321], [5.472, 5.937, 11.606], [6.71, 7.757, 7.833], [0.316, 5.029, 7.737], [6.651, 0.52, 9.914], [2.447, 9.216, 12.118], [4.504, 6.445, 7.93], [2.979, 3.756, 7.633], [10.008, 3.256, 9.997], [2.813, 0.125, 11.115], [9.319, 4.881, 12.037], [4.164, 3.02, 8.457], [10.395, 5.864, 12.793], [7.884, 10.326, 10.66], [4.05, 3.232, 5.309], [1.969, 6.035, 9.5], [5.555, 2.891, 5.894], [0.193, 8.423, 13.97], [9.461, 0.794, 8.74], [3.743, 1.508, 8.865], [9.966, 0.881, 7.21], [5.306, 0.036, 10.753], [0.534, 10.145, 6.898], [2.902, 4.169, 6.042], [2.411, 9.718, 8.637], [6.029, 6.353, 10.05], [6.595, 4.036, 5.382], [6.025, 4.342, 11.808], [0.008, 2.388, 6.934], [4.334, 1.522, 12.999], [5.774, 6.628, 12.97], [3.839, 5.813, 11.392], [2.316, 7.986, 11.128], [0.559, 6.25, 8.748], [9.084, 4.483, 5.98], [4.374, 0.26, 12.038], [1.488, 8.949, 7.552], [4.829, 3.812, 9.692], [8.576, 0.774, 6.4], [6.12, 1.372, 5.719], [6.996, 5.216, 7.681], [7.029, 0.372, 6.655], [2.407, 6.358, 11.02], [2.605, 8.134, 6.666], [6.599, 0.377, 8.279], [6.583, 7.89, 6.208], [1.899, 2.034, 17.01], [3.275, 7.22, 18.051], [6.528, 5.559, 23.683], [1.609, 0.311, 21.877], [4.048, 3.912, 19.491], [2.72, 9.058, 22.159], [0.7, 7.481, 17.916], [9.386, 3.809, 21.678], [6.175, 0.79, 19.011], [1.855, 5.742, 18.112], [7.425, 5.81, 16.716], [9.723, 3.726, 19.552], [4.086, 2.061, 23.647], [2.053, 9.057, 18.0], [0.134, 0.307, 23.264], [4.139, 0.311, 21.683], [9.335, 2.06, 23.638], [2.723, 2.06, 22.168], [7.97, 5.558, 22.155], [9.333, 5.563, 23.634], [6.53, 9.054, 23.683], [2.434, 3.727, 18.163], [1.277, 2.059, 23.691], [5.385, 0.305, 23.268], [4.137, 3.808, 21.684], [2.971, 9.13, 19.871], [5.467, 9.046, 19.786], [6.856, 3.806, 21.876], [4.562, 7.23, 19.609], [5.384, 7.305, 23.261], [0.575, 0.081, 17.711], [5.384, 3.806, 23.269], [7.972, 2.057, 22.161], [8.243, 5.513, 19.908], [2.927, 5.601, 19.997], [1.607, 3.808, 21.878], [5.482, 5.513, 20.052], [4.892, 4.652, 17.723], [9.384, 7.307, 21.672], [6.856, 0.307, 21.874], [0.235, 5.466, 19.356], [0.767, 1.361, 15.515], [9.763, 0.366, 16.148], [0.132, 3.808, 23.266], [6.94, 9.35, 18.393], [2.72, 5.56, 22.161], [1.276, 5.561, 23.685], [9.388, 0.312, 21.676], [6.317, 7.188, 18.231], [4.134, 7.306, 21.677], [6.529, 2.055, 23.687], [4.216, 0.292, 19.6], [8.049, 1.946, 19.993], [0.149, 2.003, 19.832], [9.77, 0.236, 19.543], [3.393, 2.073, 20.128], [6.052, 3.073, 19.371], [9.752, 9.315, 14.891], [3.05, 0.635, 18.017], [0.131, 7.308, 23.258], [0.307, 9.045, 19.806], [1.603, 7.309, 21.866], [4.086, 9.056, 23.634], [7.97, 9.057, 22.153], [6.714, 4.902, 18.523], [8.254, 9.033, 20.021], [6.854, 7.308, 21.866], [1.278, 9.055, 23.683], [9.704, 7.414, 19.433], [9.336, 9.059, 23.629], [4.085, 5.561, 23.639], [10.49, 3.124, 17.462], [7.987, 0.809, 12.879], [3.234, 9.258, 16.345], [4.697, 5.434, 15.233], [5.549, 9.511, 16.961], [6.787, 1.937, 19.426], [0.124, 5.31, 14.312], [7.856, 3.102, 13.781], [9.184, 2.988, 17.059], [8.541, 0.096, 17.873], [4.454, 9.87, 16.201], [1.74, 5.482, 16.078], [8.739, 2.193, 16.059], [7.445, 6.955, 17.396], [0.988, 6.057, 15.133], [5.575, 2.989, 14.75], [8.46, 7.832, 17.682], [8.521, 0.514, 11.725], [4.692, 0.376, 15.28], [1.126, 7.412, 14.863]]}, "structure_after_r2SCAN": {"cell_angstrom": [10.5, 10.5, 29.0], "elements": "O O Si O O O O Si Si O O Si O O O Si O O Si Si Si O O Si O O O Si O O Si Si O O O O O Si Si O O O Si Si O O Si O O Si O O O O O O O O O Si O Si Si O O O O Si Si O O Si Hf O O O Hf Hf O O O Hf O Hf O Hf Hf O O Hf Hf O O O O Hf O O O O Hf Hf O Hf Hf O O O O O O O O O Hf Hf Hf Hf O O O O O Hf O O Hf O O O O Hf O O O Hf Hf O O O Hf O O O O O Ba O B O Ba B O B O O B B O O B O O", "tags": "1000101110101100011011011111001100111011010100010001010111100101000010001122121211112122222221222112121221121122111212221221111111121222112212211111111111111111111", "positions_angstrom": [[9.814, 5.987, 9.77], [0.514, 7.755, 8.107], [7.578, 5.099, 6.146], [5.448, 2.96, 7.5], [9.742, 1.11, 11.367], [6.96, 9.418, 5.929], [8.683, 3.517, 17.614], [9.223, 4.576, 10.332], [2.587, 0.57, 9.489], [1.35, 4.02, 5.562], [1.216, 9.327, 12.906], [0.034, 3.964, 6.546], [1.278, 1.444, 9.641], [3.971, 9.31, 12.75], [3.249, 5.728, 5.792], [6.077, 6.374, 8.4], [7.47, 6.648, 5.572], [10.011, 7.284, 12.726], [10.201, 1.65, 9.936], [3.808, 7.034, 6.556], [6.322, 3.578, 10.402], [7.724, 4.24, 9.894], [5.039, 7.69, 5.727], [4.714, 1.792, 14.522], [1.385, 5.586, 11.901], [3.418, 2.329, 15.302], [6.691, 2.017, 10.405], [5.529, 5.939, 11.556], [6.71, 7.757, 7.833], [0.316, 5.029, 7.737], [6.697, 0.46, 9.911], [2.524, 9.145, 12.044], [4.504, 6.445, 7.93], [2.979, 3.756, 7.633], [10.059, 3.266, 9.874], [2.89, 0.066, 11.075], [9.369, 4.772, 11.961], [4.164, 3.02, 8.457], [10.478, 5.733, 12.688], [7.946, 10.256, 10.616], [4.05, 3.232, 5.309], [2.001, 6.013, 9.422], [5.555, 2.891, 5.894], [0.291, 8.274, 13.775], [9.461, 0.794, 8.74], [3.743, 1.508, 8.865], [9.966, 0.881, 7.21], [5.364, -0.13, 10.664], [0.534, 10.145, 6.898], [2.902, 4.169, 6.042], [2.411, 9.718, 8.637], [6.088, 6.342, 10.02], [6.595, 4.036, 5.382], [6.081, 4.355, 11.792], [0.008, 2.388, 6.934], [4.527, 1.466, 12.821], [5.842, 6.722, 12.854], [3.907, 5.751, 11.315], [2.406, 7.908, 11.062], [0.559, 6.25, 8.748], [9.084, 4.483, 5.98], [4.479, 0.144, 11.969], [1.488, 8.949, 7.552], [4.852, 3.767, 9.701], [8.576, 0.774, 6.4], [6.12, 1.372, 5.719], [6.996, 5.216, 7.681], [7.029, 0.372, 6.655], [2.474, 6.286, 10.944], [2.605, 8.134, 6.666], [6.599, 0.377, 8.279], [6.583, 7.89, 6.208], [2.151, 1.823, 16.748], [3.636, 7.05, 17.654], [6.938, 5.381, 23.312], [2.019, 0.133, 21.506], [4.425, 3.724, 19.136], [3.13, 8.88, 21.788], [1.051, 7.281, 17.552], [9.796, 3.631, 21.307], [6.554, 0.62, 18.698], [2.22, 5.557, 17.788], [7.749, 5.658, 16.3], [10.095, 3.558, 19.196], [4.495, 1.883, 23.276], [2.406, 8.87, 17.65], [0.543, 0.129, 22.893], [4.549, 0.133, 21.312], [9.744, 1.882, 23.267], [3.133, 1.882, 21.796], [8.38, 5.38, 21.784], [9.742, 5.385, 23.263], [6.939, 8.876, 23.312], [2.764, 3.548, 17.85], [1.686, 1.881, 23.32], [5.794, 0.127, 22.897], [4.546, 3.63, 21.312], [3.372, 8.914, 19.499], [5.87, 8.856, 19.467], [7.265, 3.628, 21.505], [4.929, 7.06, 19.238], [5.793, 7.128, 22.89], [0.9, -0.079, 17.345], [5.794, 3.629, 22.898], [8.381, 1.88, 21.789], [8.621, 5.362, 19.543], [3.318, 5.446, 19.623], [2.016, 3.631, 21.506], [5.864, 5.354, 19.7], [5.237, 4.498, 17.392], [9.793, 7.129, 21.3], [7.266, 0.129, 21.502], [0.613, 5.294, 19.033], [1.056, 1.184, 15.18], [10.027, 0.24, 15.824], [0.541, 3.63, 22.895], [7.304, 9.176, 18.056], [3.13, 5.382, 21.79], [1.685, 5.383, 23.314], [9.797, 0.134, 21.305], [6.661, 7.019, 17.831], [4.544, 7.128, 21.306], [6.938, 1.877, 23.316], [4.598, 0.096, 19.237], [8.441, 1.801, 19.614], [0.55, 1.835, 19.416], [10.153, 0.061, 19.184], [3.802, 1.882, 19.755], [6.437, 2.916, 18.983], [9.848, 9.107, 14.72], [3.367, 0.418, 17.698], [0.541, 7.13, 22.887], [0.704, 8.871, 19.41], [2.012, 7.131, 21.495], [4.496, 8.878, 23.262], [8.38, 8.879, 21.782], [7.077, 4.766, 18.162], [8.656, 8.857, 19.65], [7.264, 7.13, 21.495], [1.687, 8.877, 23.312], [10.076, 7.23, 19.072], [9.745, 8.881, 23.257], [4.494, 5.383, 23.267], [10.819, 3.0, 17.089], [8.045, 0.535, 12.92], [3.554, 9.117, 15.959], [4.94, 5.491, 15.067], [5.835, 9.365, 16.694], [7.171, 1.782, 19.062], [0.246, 5.195, 14.198], [8.039, 2.951, 13.604], [9.509, 2.873, 16.712], [8.874, -0.049, 17.55], [4.772, 9.749, 15.901], [2.093, 5.36, 15.728], [9.028, 2.066, 15.742], [7.795, 6.793, 17.0], [1.23, 5.935, 14.89], [5.802, 2.951, 14.547], [8.816, 7.651, 17.313], [8.544, 0.408, 11.728], [5.058, 0.297, 15.034], [1.339, 7.285, 14.56]]}, "run_times": ["melt and quench of 2 cells with the learned potential PET-MAD, 64 runs (163 atoms): 2,264 to 5,945 s each on 4 vCPUs (AMD EPYC, Intel Xeon).", "r²SCAN relaxation, 128 runs (163 atoms): 100 to 1,123 s each on 16 vCPUs (AMD EPYC, Intel Xeon).", "HSE06 single point, 4 runs (163 atoms): 363 to 443 s each on 16 vCPUs (AMD EPYC)."]}